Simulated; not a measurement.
{"formula": "LiBaBS3", "space_group": "P2_1/c", "property": "Seebeck coefficient against doping and temperature", "of": {"carriers": "holes"}, "method": {"name": "Boltzmann equation at a constant relaxation time, on r²SCAN's bands with spin–orbit coupling", "program": "The DFT code and BoltzTraP2 26.3.1", "known_error": "In our only tests with gaps over 1 eV in r²SCAN, on three oxides and TiCoSb, whose gaps reach 2.2 eV, it fell short of all 14 measured coefficients, typically by a third. Our checks add no k-points between the lines that a note describes, so a value can occasionally be off by several times what they show, above all where many bands cross near an edge, as in a supercell."}, "notes": ["Each mass is that of one parabolic band with as many holes and the same conductivity or Seebeck coefficient.", "The values without an axis are for grains of all orientations side by side. In so low a symmetry the axes are the conductivity's principal ones, which are found anew at each doping and temperature.", "While one sign of carrier conducts, the coefficient depends on how the relaxation time changes with energy, and not on its length. The second set of values has scattering in proportion to the density of states, which in doped crystals missed measurements by more, nearly always falling short, and sometimes had the wrong sign.", "The highest power factor is sought among the dopings of 10¹⁷ to 10²¹ per cm³ that give the coefficient the carriers' own sign, and leave the Fermi level within 0.5 eV of the gap.", "Doping only moves the Fermi level in the static crystal's bands, which is crude at 10²¹ per cm³. Phonon drag and polarons are left out, and whether the crystal can be so doped or so heated isn't calculated.", "The remaining notes are on the crystal's structure and ground state.", "The gap in r²SCAN is typically 20 to 30% too narrow, by our tests."], "structure": {"cell": {"a": 7.616, "b": 8.716, "c": 8.715, "beta": 116.16}, "sites": [["Li", "4e", 0.1146, 0.075, 0.2072], ["Ba", "4e", 0.3139, 0.6315, 0.1894], ["B", "4e", 0.2283, 0.1586, 0.9203], ["S", "4e", 0.0138, 0.1556, 0.7112], ["S", "4e", 0.2857, 0.5158, 0.5475], ["S", "4e", 0.3825, 0.1721, 0.4896]], "relaxed_in": "r²SCAN", "starting_structure": "a measured one from the Crystallography Open Database"}, "values": {"net_doping_per_cm3": [1e+18, 1e+19, 1e+20, 1e+21], "seebeck_coefficient_microvolt_per_K": {"300 K": [554, 357, 171, 45], "600 K": [641, 443, 249, 83], "900 K": [689, 491, 294, 113]}, "seebeck_coefficient_with_scattering_by_density_of_states_microvolt_per_K": {"300 K": [509, 313, 131, 14], "600 K": [591, 393, 200, 33], "900 K": [636, 438, 242, 58]}, "seebeck_coefficient_by_axis_microvolt_per_K": {"best conducting": {"300 K": [553, 356, 170, 46], "600 K": [644, 446, 252, 93], "900 K": [697, 499, 303, 126]}, "second": {"300 K": [554, 357, 171, 43], "600 K": [638, 440, 245, 71], "900 K": [680, 481, 284, 95]}, "third": {"300 K": [563, 365, 178, 46], "600 K": [643, 445, 250, 77], "900 K": [686, 488, 290, 105]}}, "conductivity_over_relaxation_time_1e18_per_ohm_m_s": {"300 K": [0.024, 0.24, 2.3, 19], "600 K": [0.021, 0.21, 2.1, 17], "900 K": [0.018, 0.18, 1.8, 14]}, "conductivity_over_relaxation_time_by_axis_1e18_per_ohm_m_s": {"best conducting": {"300 K": [0.036, 0.36, 3.5, 29], "600 K": [0.033, 0.33, 3.2, 27], "900 K": [0.029, 0.29, 2.8, 24]}, "second": {"300 K": [0.03, 0.3, 3.0, 24], "600 K": [0.027, 0.27, 2.7, 21], "900 K": [0.023, 0.23, 2.2, 17]}, "third": {"300 K": [0.0044, 0.044, 0.44, 3.7], "600 K": [0.0041, 0.041, 0.41, 3.3], "900 K": [0.0035, 0.035, 0.35, 2.7]}}, "fermi_level_below_the_valence_band_top_eV": {"300 K": [-0.1, -0.04, 0.03, 0.2], "600 K": [-0.26, -0.14, -0.01, 0.19], "900 K": [-0.45, -0.27, -0.08, 0.16]}, "conductivity_mass_in_electron_masses": {"300 K": [1.2, 1.2, 1.2, 1.5], "600 K": [1.3, 1.3, 1.3, 1.7], "900 K": [1.5, 1.5, 1.6, 1.9]}, "seebeck_mass_in_electron_masses": {"300 K": [1.6, 1.6, 1.6, 1.5], "600 K": [1.6, 1.6, 1.6, 1.4], "900 K": [1.5, 1.5, 1.5, 1.4]}, "highest_power_factor_over_relaxation_time_1e10_W_per_m_K2_s": {"300 K": 6.9, "600 K": 16, "900 K": 22}, "doping_at_that_power_factor_per_cm3": {"300 K": 2e+20, "600 K": 3e+20, "900 K": 4e+20}, "seebeck_coefficient_at_that_power_factor_microvolt_per_K": {"300 K": 138, "600 K": 156, "900 K": 173}, "gap_of_these_bands_eV": 2.48}, "ground_state": {"method": "r²SCAN", "program": "dft", "energy_above_hull_meV_per_atom": 0, "magnetic_order": "none"}, "notes_on_the_results": {"notes": ["The bands have a gap of 2.48 eV, against a gap of 2.48 eV without spin–orbit coupling.", "Within 0.3 eV of their top, the valence bands have maxima at the zone-boundary point k = (0.5, 0, 0) (one valley). Here k is in the reciprocal axes of the conventional cell. Valleys with a barrier of under 15 meV between them count as one. Where two bands cross, the interpolation can make the crossing look like a valley.", "The sums count the calculated bands' states within 1.2 eV of the band edges, with BoltzTraP2's limit on the Fermi function's argument (fd._FD_XMAX) set to 60. For the second set, our script finds the mean squared velocity at each energy in bins of 0.005 meV, on up to eight randomly shifted k-meshes.", "BoltzTraP2 interpolated the bands from 364 k-points that symmetry leaves distinct, and misses further points near the edges by about 1 meV. The crystal's lattice planes lie up to 8.7 Å apart, so each k-point near a band edge was put on a line of 12 across the zone, at right angles to those planes. As a check, the sums were repeated with lines of half as many, and with a Fourier series that is smoother from one line to the next, each time with other random shifts. That changes the given tables of Seebeck coefficients and conductivities by 2% or less, with a coefficient's size taken as at least 86 μV/K and at most 500."]}, "run_times": {"this_property": ["r²SCAN+SOC single point with band energies, 2 runs (24 atoms, 20 k-points): 34 s (bands at 32 k-points) and 2.1 min (bands at 105 k-points) on 16 vCPUs (AMD EPYC).", "r²SCAN+SOC single point with band energies, 2 runs (24 atoms, 20 k-points): 3.4 min (bands at 129 k-points) and 3.5 min (bands at 128 k-points) on 16 vCPUs (Intel Xeon).", "BoltzTraP2, band interpolation and Boltzmann transport, 3 runs (24 atoms, 16 bands): from 16 s (364 irreducible k-points) to 21 s (186 irreducible k-points) on 4 vCPUs (Intel Xeon), summing to 54 s.", "BoltzTraP2, band interpolation and search for valleys (24 atoms, 16 bands, 113 irreducible k-points): 3 s on 4 vCPUs (Intel Xeon).", "Together these used 2.6 vCPU-hours."]}}